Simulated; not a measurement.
{"formula": "Mg6IrBi2", "space_group": "P-62m", "property": "Bader charges", "method": {"name": "r²SCAN, with Bader's analysis of the density", "program": "our DFT code", "known_error": "In our tests on over 100 crystals, our DFT code's and VASP's mean charges of an element differed by 0.01 e in the median, and by about 0.3 e at most, in perchlorates, where our DFT code's match a calculation with all the electrons."}, "notes": ["A Bader charge is not an oxidation state: in a salt it's usually smaller, and in an alloy it also counts how the atoms share the space.", "Our own script averages the atoms' charges, and gives any maximum of the density on a bond between two like atoms of a non-metal or metalloid to those atoms.", "Electrons between the atoms, as in an electride, count as an atom's unless the density has a maximum there.", "The values leave out spin–orbit coupling."], "values": {"mean_charges_e": {"Mg": 1.5, "Ir": -4.57, "Bi": -2.21}, "mean_basin_volumes_Å3": {"Mg": 7.7, "Ir": 54.2, "Bi": 52.6}}, "structure": {"cell": {"a": 7.568, "c": 4.146}, "sites": [["Mg", "3f", 0.3566, 0, 0], ["Mg", "3g", 0.7712, 0, 0.5], ["Ir", "1a", 0, 0, 0], ["Bi", "2d", "1/3", "2/3", 0.5]], "relaxed_in": "r²SCAN", "starting_structure": "a calculated one from the Alexandria database"}, "ground_state": {"method": "r²SCAN", "program": "our DFT code", "energy_above_hull_meV_per_atom": 44, "magnetic_order": "none"}, "run_times": {"this_property": ["Our DFT code, r²SCAN single point with Bader charges (9 atoms, 588 k-points): 24 s on 4 vCPUs (AMD EPYC)."]}}